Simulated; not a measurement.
{"formula": "TlUO3Cl", "space_group": "P2_1/m", "property": "Bader charges", "method": {"name": "r²SCAN+rVV10, with Bader's analysis of the density", "program": "our DFT code", "known_error": "In our tests on over 100 crystals, our DFT code's and VASP's mean charges of an element differed by 0.01 e in the median, and by about 0.3 e at most, in perchlorates, where our DFT code's match a calculation with all the electrons."}, "notes": ["Sites are numbered by element in the order of the structure's list, and are given only where an element's atoms differ by 0.05 e or more.", "A Bader charge is not an oxidation state: in a salt it's usually smaller, and in an alloy it also counts how the atoms share the space.", "Our own script averages the atoms' charges, and gives any maximum of the density on a bond between two like atoms of a non-metal or metalloid to those atoms.", "The values leave out spin–orbit coupling.", "The remaining notes are on the crystal's structure and ground state.", "Where empty 5f levels set the gap, that in r²SCAN+rVV10 can be far narrower than a hybrid functional's, and we haven't tested it against measurement.", "With spin–orbit coupling a gap in r²SCAN+rVV10 is usually too narrow, so it needn't be nearer the real one than the gap without."], "structure": {"cell": {"a": 7.295, "b": 4.083, "c": 8.34, "beta": 104.4}, "sites": [["Tl", "2e", 0.1439, 0.25, 0.2434], ["U", "2e", 0.3765, 0.25, 0.8196], ["O", "2e", 0.1547, 0.25, 0.8859], ["O", "2e", 0.5531, 0.25, 0.0867], ["O", "2e", 0.588, 0.25, 0.7411], ["Cl", "2e", 0.7911, 0.25, 0.4274]], "relaxed_in": "r²SCAN+rVV10", "starting_structure": "a calculated one, made by putting other elements into a structure from the Materials Project or the Crystallography Open Database and relaxing it with the learned potential PET-OMat"}, "values": {"mean_charges_e": {"Tl": 0.84, "U": 2.97, "O": -1.04, "Cl": -0.69}, "charges_of_unlike_sites_e": {"O1": -1.0, "O2": -1.14, "O3": -0.97}, "mean_basin_volumes_Å3": {"Tl": 29.5, "U": 15.1, "O": 15.4, "Cl": 29.4}}, "ground_state": {"method": "r²SCAN+rVV10", "program": "our DFT code", "energy_above_hull_meV_per_atom": 14, "magnetic_order": "none"}, "run_times": {"this_property": ["Our DFT code, r²SCAN+rVV10 single point with Bader charges (12 atoms, 168 k-points): 9 s on 16 vCPUs (AMD EPYC)."]}}